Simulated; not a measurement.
{"material": "amorphous SiO₂/largely crystalline HfO₂ with an oxide layer of 50% Be and 50% La, at 3.6×10¹⁴ cations/cm²", "family": "thinner and thicker dipole layers between amorphous silica and largely crystalline hafnia", "design": {"dopant": "La", "codopant": "Be", "share": 50, "cations": 4}, "added_cations_1e14_per_cm2": {"Be": 1.81, "La": 1.81}, "method": "Learned potentials made this structure. NEP89 quenched the two films, and PET-MAD relaxed them, and then, with every mass set to 25 u, melted the middle of the stack at 5000 K, held it at 3200 K for 4.5 ps, cooled it to 1400 K in 9 ps and then to 100 K, and relaxed it. r²SCAN at 500 eV (PAW, Γ point, dipole correction) then relaxed it for up to 12 steps, towards 0.12 eV/Å. Atoms tagged 0 stayed where the potentials put them, and those tagged 2 moved as one body. The undoped stacks' and crystalline oxides' values were calculated beforehand in the DFT code, with the same PAW files. A threshold shift is the vacuum step of a blank, which is the same stack with a layer of HfO₂, less this stack's. The blank's layer has as many cations as this one. What HSE06 adds to the blank is taken from a blank with eight. No cell was tested for whether bonds still join the silica to the hafnia.", "check_against_measurements": "At this dose the method failed its check. With La, Al and Y, mean shifts from the blank were 0.165 V off, where predicting no shift gives 0.166, though the three came out in the measured order. From the stack with no layer, which wasn't the check's zero, they were 0.05 V off. The measured values were interpolated or scaled from other doses, and the other elements and quantities are unchecked at this one. No measured shift was compared for Be. Measured with La alone, in other stacks: −55 mV for each 10¹⁴/cm² (Suarez-Segovia et al., IEEE Electron Device Letters), and −0.35 V from a cap of unknown dose (Sato et al., VLSI Symposium 2008).", "limits": "There is no silicon channel, gate metal or fixed charge, and the layer was put at the interface by hand. The potentials have no explicit long-range electrostatics. PET-MAD's energies favour large dipoles more than r²SCAN's do, so it probably exaggerates differences between layers. The slab's free faces can set its gap. The melt's height is fixed by an assumed volume for each oxide, which the added thickness mostly repeats.", "note": "This is one small glass. Its step scatters from glass to glass by 0.6 to 1.2 V, depending on the layer, so only the mean of many is a prediction. A state's shares are as the DFT code divides it among the atoms, and another division would give other shares.", "zero_of_the_shifts": "The blank only adds HfO₂ to HfO₂, which should shift nothing, yet its vacuum step lies 0.21 ± 0.05 V from that of the stack with no layer, for an unknown cause. So the zero of these shifts is unsure by about that much, and those from the blank were mostly more negative than the measured ones.", "threshold_shift_of_all_cells_V": {"mean": -0.301, "standard_error": 0.077, "cells": 127, "mean_from_the_stack_with_no_layer": -0.089}, "r2SCAN": {"vacuum_step_hafnia_less_silica_eV": -1.774, "slab_gap_eV": 4.16, "highest_filled_state_shares": {"Si": 0.01, "O": 0.94, "Hf": 0.03, "Be": 0.01, "La": 0.0}, "lowest_empty_state_shares": {"Si": 0.0, "O": 0.38, "Hf": 0.61, "Be": 0.0, "La": 0.0}, "threshold_shift_V": 0.334, "largest_force_left_eV_per_angstrom": 0.948, "dopants": {"Be": {"effective_coordination_number": 2.9, "oxygen_bond_angstrom": 1.575, "share_of_its_oxygens_on_Si": 0.17, "share_of_its_oxygens_on_Hf": 1.0}, "La": {"effective_coordination_number": 5.61, "oxygen_bond_angstrom": 2.459, "share_of_its_oxygens_on_Si": 0.6, "share_of_its_oxygens_on_Hf": 0.8}}, "Si_O_Si_bridges": 39, "oxygens_on_one_Si": 18, "O_O_bonds": 0}, "structure_from_the_learned_potentials": {"cell_angstrom": [10.5, 10.5, 28.0], "elements": "Si Si Si O O Si O Si O O O O O Si O Si O Si O O O Si O O Si O O O O O Si Si Si O Si Si O Si O O O O Si O Si O O O O O Si Si O O O Si Si O O O Si O O Si O O O O O O O O O O Hf O Hf Hf Hf O O Hf O O O O O O Hf Hf O Hf Hf O O Hf Hf O O Hf Hf Hf O O O Hf O Hf O Hf Hf O O O O O Hf O O Hf O O O O O O O O O O Hf O O O O O Hf O O Hf O O O Hf Be Be La O O O O La O", "tags": "011111111000010101011101111100100011001111100111110000000001000010010111211122221121122112212122121221212111221211121122111121211211222121222221111111111", "positions_angstrom": [[6.223, 4.49, 6.846], [5.486, 4.357, 9.787], [9.158, 2.101, 11.25], [1.935, 6.325, 15.307], [7.754, 5.829, 13.859], [2.696, 5.716, 9.589], [1.248, 4.977, 9.247], [1.378, 9.917, 17.397], [2.097, 6.889, 10.622], [4.187, 0.811, 6.196], [7.568, 8.087, 6.298], [6.368, 3.982, 8.374], [7.666, 4.291, 6.098], [5.579, 9.184, 12.064], [9.73, 7.758, 7.779], [3.769, 1.108, 12.216], [4.166, 2.169, 8.39], [6.673, 1.688, 15.664], [9.373, 4.705, 8.033], [10.387, 1.041, 11.818], [4.668, 10.38, 12.729], [1.012, 10.473, 12.361], [4.89, 8.663, 6.651], [2.248, 0.856, 12.967], [9.755, 8.14, 12.743], [5.882, 5.893, 10.268], [10.223, 6.909, 13.76], [6.735, 9.916, 11.144], [3.679, 10.112, 8.489], [10.27, 10.38, 7.506], [7.392, 10.491, 9.767], [9.988, 9.17, 8.52], [6.169, 7.696, 7.106], [6.127, 0.39, 8.671], [5.207, 7.256, 9.695], [3.59, 5.88, 15.262], [9.416, 6.224, 5.749], [9.2, 7.764, 6.244], [9.851, 3.353, 10.437], [3.786, 4.504, 9.818], [0.179, 9.432, 13.358], [10.279, 7.932, 11.225], [1.248, 8.251, 10.539], [8.571, 9.499, 9.197], [10.389, 3.931, 9.045], [4.842, 8.27, 10.91], [8.216, 1.333, 10.191], [5.945, 3.436, 10.999], [3.817, 6.805, 8.889], [7.638, 0.597, 14.954], [9.216, 4.729, 6.403], [3.746, 9.859, 6.869], [6.428, 7.874, 8.73], [5.076, 3.48, 6.241], [2.205, 9.547, 6.329], [0.645, 10.102, 6.173], [0.906, 2.618, 6.504], [0.977, 9.071, 9.14], [0.717, 1.18, 5.701], [3.279, 4.251, 15.528], [3.995, 2.358, 6.77], [5.842, 6.102, 6.808], [2.51, 2.918, 6.378], [4.596, 0.791, 9.152], [4.018, 1.07, 10.633], [0.59, 2.769, 8.124], [10.373, 3.712, 5.827], [1.861, 9.478, 11.414], [10.183, 8.895, 5.478], [6.369, 0.83, 17.035], [3.963, 2.532, 12.948], [4.654, 5.822, 14.075], [10.035, 4.568, 20.7], [6.328, 8.765, 16.453], [8.356, 4.564, 16.918], [3.507, 1.172, 16.597], [1.286, 0.433, 20.993], [6.535, 8.341, 22.09], [3.031, 3.094, 22.092], [6.535, 9.815, 20.701], [9.579, 0.87, 16.693], [9.9, 7.124, 18.479], [6.534, 1.842, 20.507], [9.723, 4.45, 15.005], [4.961, 8.428, 18.596], [4.783, 1.798, 22.465], [1.284, 1.803, 22.465], [4.55, 0.541, 18.939], [9.668, 1.911, 18.396], [10.034, 3.096, 22.092], [3.036, 9.818, 20.706], [0.325, 7.959, 15.518], [6.531, 3.093, 22.092], [4.069, 6.706, 16.567], [1.284, 7.051, 22.466], [10.038, 8.346, 22.094], [3.279, 2.354, 14.928], [3.035, 1.845, 20.507], [8.896, 8.541, 15.593], [4.784, 0.431, 20.992], [4.782, 5.679, 20.985], [8.086, 9.961, 16.993], [6.538, 7.091, 20.503], [4.849, 5.936, 18.916], [8.28, 1.798, 22.463], [1.128, 4.452, 16.242], [7.1, 6.159, 16.458], [3.452, 2.314, 18.432], [8.285, 7.048, 22.459], [1.284, 5.684, 20.989], [6.499, 7.135, 18.167], [1.28, 4.245, 22.519], [5.144, 3.15, 18.55], [10.123, 3.628, 17.384], [0.216, 8.76, 17.643], [4.783, 4.239, 22.513], [3.3, 7.122, 18.408], [1.297, 2.727, 15.119], [10.04, 1.847, 20.508], [3.035, 8.343, 22.092], [1.172, 0.654, 18.484], [7.911, 3.103, 18.416], [8.236, 8.385, 12.998], [8.38, 0.438, 18.878], [8.283, 4.24, 22.514], [8.298, 5.79, 18.77], [10.037, 9.818, 20.705], [8.176, 8.331, 18.316], [10.16, 6.266, 16.666], [6.534, 4.565, 20.7], [4.736, 9.982, 17.34], [7.584, 3.066, 15.743], [4.786, 7.046, 22.459], [3.033, 7.095, 20.505], [10.045, 7.097, 20.506], [2.163, 3.656, 17.777], [8.283, 5.68, 20.988], [1.368, 6.351, 18.783], [3.031, 4.567, 20.704], [8.284, 0.429, 20.992], [4.786, 9.488, 22.517], [8.283, 9.49, 22.518], [1.287, 9.493, 22.522], [7.168, 7.622, 14.625], [9.254, 5.609, 14.115], [6.522, 2.771, 19.092], [6.111, 4.106, 13.149], [5.373, 2.26, 14.933], [5.811, 8.315, 13.392], [8.458, 2.656, 12.578], [2.785, 9.116, 17.7], [9.591, 1.991, 14.566], [1.271, 9.793, 15.764]]}, "structure_after_r2SCAN": {"cell_angstrom": [10.5, 10.5, 28.0], "elements": "Si Si Si O O Si O Si O O O O O Si O Si O Si O O O Si O O Si O O O O O Si Si Si O Si Si O Si O O O O Si O Si O O O O O Si Si O O O Si Si O O O Si O O Si O O O O O O O O O O Hf O Hf Hf Hf O O Hf O O O O O O Hf Hf O Hf Hf O O Hf Hf O O Hf Hf Hf O O O Hf O Hf O Hf Hf O O O O O Hf O O Hf O O O O O O O O O O Hf O O O O O Hf O O Hf O O O Hf Be Be La O O O O La O", "tags": "011111111000010101011101111100100011001111100111110000000001000010010111211122221121122112212122121221212111221211121122111121211211222121222221111111111", "positions_angstrom": [[6.223, 4.49, 6.846], [5.566, 4.32, 9.818], [9.289, 1.983, 11.135], [2.903, 6.489, 14.971], [8.499, 5.685, 13.709], [2.764, 5.637, 9.602], [1.303, 4.923, 9.241], [2.478, 9.852, 17.22], [2.159, 6.817, 10.6], [4.187, 0.811, 6.196], [7.568, 8.087, 6.298], [6.368, 3.982, 8.374], [7.666, 4.291, 6.098], [5.672, 9.114, 12.096], [9.73, 7.758, 7.779], [3.911, 1.038, 12.246], [4.166, 2.169, 8.39], [7.633, 1.641, 15.539], [9.373, 4.705, 8.033], [10.511, 0.87, 11.385], [4.517, 10.11, 12.699], [1.218, 10.474, 12.024], [4.89, 8.663, 6.651], [2.263, 1.069, 12.578], [10.136, 8.184, 12.814], [6.008, 5.84, 10.252], [10.886, 6.962, 13.649], [6.743, 9.93, 11.145], [3.679, 10.112, 8.489], [10.27, 10.38, 7.506], [7.381, 10.489, 9.754], [9.988, 9.17, 8.52], [6.169, 7.696, 7.106], [6.127, 0.39, 8.671], [5.283, 7.182, 9.718], [4.51, 6.023, 15.03], [9.416, 6.224, 5.749], [9.2, 7.764, 6.244], [9.86, 3.346, 10.419], [3.864, 4.449, 9.899], [0.528, 9.567, 13.23], [10.435, 7.988, 11.232], [1.369, 8.207, 10.473], [8.571, 9.499, 9.197], [10.389, 3.931, 9.045], [4.97, 8.112, 11.003], [8.19, 1.35, 10.156], [6.127, 3.405, 10.993], [3.896, 6.723, 8.91], [8.587, 0.565, 14.792], [9.216, 4.729, 6.403], [3.746, 9.859, 6.869], [6.428, 7.874, 8.73], [5.076, 3.48, 6.241], [2.205, 9.547, 6.329], [0.645, 10.102, 6.173], [0.906, 2.618, 6.504], [0.977, 9.071, 9.14], [0.717, 1.18, 5.701], [4.193, 4.425, 15.147], [3.995, 2.358, 6.77], [5.842, 6.102, 6.808], [2.51, 2.918, 6.378], [4.596, 0.791, 9.152], [4.226, 1.112, 10.671], [0.59, 2.769, 8.124], [10.373, 3.712, 5.827], [2.14, 9.405, 11.256], [10.183, 8.895, 5.478], [7.381, 0.732, 16.889], [4.456, 2.237, 13.169], [5.739, 6.02, 13.986], [11.158, 4.45, 20.524], [7.334, 8.633, 16.283], [9.367, 4.473, 16.794], [4.541, 0.947, 16.526], [2.409, 0.315, 20.817], [7.658, 8.223, 21.914], [4.154, 2.976, 21.916], [7.658, 9.697, 20.525], [10.609, 0.879, 16.47], [10.984, 7.072, 18.296], [7.658, 1.724, 20.332], [10.621, 4.476, 14.873], [6.04, 8.326, 18.477], [5.906, 1.68, 22.289], [2.408, 1.685, 22.29], [5.664, 0.421, 18.789], [10.777, 1.832, 18.198], [11.158, 2.978, 21.917], [4.159, 9.7, 20.531], [1.289, 7.992, 15.322], [7.655, 2.975, 21.916], [5.037, 6.763, 16.356], [2.408, 6.933, 22.29], [11.161, 8.227, 21.918], [4.174, 2.406, 15.161], [4.158, 1.727, 20.331], [9.962, 8.579, 15.521], [5.908, 0.313, 20.816], [5.906, 5.561, 20.81], [9.145, 9.902, 16.767], [7.661, 6.973, 20.327], [5.922, 5.829, 18.726], [9.404, 1.68, 22.288], [2.054, 4.479, 15.969], [8.048, 6.002, 16.375], [4.583, 2.144, 18.297], [9.409, 6.93, 22.283], [2.407, 5.566, 20.814], [7.596, 7.058, 18.055], [2.404, 4.127, 22.343], [6.258, 3.006, 18.375], [11.249, 3.663, 17.295], [1.324, 8.711, 17.518], [5.906, 4.121, 22.338], [4.378, 7.034, 18.259], [2.173, 2.78, 14.894], [11.164, 1.729, 20.333], [4.159, 8.225, 21.916], [2.259, 0.588, 18.315], [9.019, 3.003, 18.284], [8.616, 8.324, 13.138], [9.516, 0.359, 18.702], [9.406, 4.122, 22.339], [9.406, 5.714, 18.619], [11.16, 9.7, 20.53], [9.257, 8.255, 18.135], [11.249, 6.266, 16.481], [7.657, 4.447, 20.524], [5.79, 9.836, 17.176], [8.585, 2.982, 15.658], [5.909, 6.928, 22.283], [4.157, 6.976, 20.33], [11.169, 6.979, 20.33], [3.424, 3.306, 17.161], [9.407, 5.562, 20.812], [2.478, 6.178, 18.593], [4.155, 4.449, 20.528], [9.408, 0.311, 20.817], [5.91, 9.37, 22.341], [9.406, 9.372, 22.342], [2.41, 9.375, 22.346], [7.504, 7.374, 14.474], [10.002, 5.628, 14.01], [7.636, 2.618, 18.921], [6.872, 3.958, 13.044], [6.285, 2.303, 14.93], [6.171, 8.443, 13.446], [8.821, 2.509, 12.579], [3.849, 9.021, 17.571], [10.512, 1.962, 14.333], [2.318, 9.778, 15.592]]}, "run_times": ["melt and quench of 2 cells with the learned potential PET-MAD, 64 runs (153 atoms): 1,815 to 4,744 s each on 4 vCPUs (AMD EPYC, Intel Xeon).", "r²SCAN relaxation, 127 runs (153 atoms): 96 to 649 s each on 16 vCPUs (AMD EPYC, Intel Xeon).", "HSE06 single point, 4 runs (153 atoms): 370 to 755 s each on 16 vCPUs (AMD EPYC, Intel Xeon)."]}